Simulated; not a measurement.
{"property": "adsorption energy", "adsorbate": "O3", "adsorbate_name": "ozone", "adsorbate_formula": "O3", "surface": "bare Cu(111)", "series": ["Adsorption of oxidants on bare Cu(111), changing the oxidant", "Adsorption of O3 on the close-packed faces of bare metals, changing the metal", "Adsorption of O3 on bare Cu, changing the face", "Adsorption of O3 on the metals, nitrides and oxides that meet in selective deposition, changing the surface"], "definition": "The energy of the slab with one adsorbate, less those of the relaxed clean slab and the free adsorbate, so that a negative one means binding. It has no zero-point, thermal or spin–orbit term.", "method": "Plane-wave PAW DFT, with a dipole correction and Gaussian smearing of 0.2 eV, extrapolated to none. r²SCAN+rVV10 relaxed the slabs at a cutoff of 570 eV with a shifted 2×2 mesh, and their energies are single points with a shifted 4×4 mesh. rev-vdW-DF2 and vdW-DF2 each relaxed the lowest structure and its references again, with no search of its own (so a looser form may be lower in it) and with the slab scaled to its own lattice, at 510 eV (570 for vdW-DF2). The free adsorbate is in a box, at Γ with 0.01 eV of smearing. The DFT code's cutoffs are the middle of a smooth edge, and its single points have its search for lower electronic states. The slab's runs have no spin.", "slab": "The slab was cut from the bulk crystal, with 4 atomic layers. The lowest 2 are held at the bulk's places. Its cell has 64 Cu, and one adsorbate on one side, which is 1.14 per nm².", "search": "The learned potential PET-MAD with D3 and another learned potential proposed poses from 208 starts and 24 further moves. DFT took a few steps in 12 trials, and went on to relax 3. The search was for the whole molecule, and didn't look for its reactions, whose products may lie much lower. Starts were put in contact, so a barrier may lie between the gas and a structure here.", "known_errors": "Against 16 measured energies of NH₃ and small organic molecules on Cu, Ag, Au and Pt, r²SCAN+rVV10 failed our check. It missed them by 0.22 eV on average (31% of their mean), always binding too strongly, and changes between like cases by 0.22 eV (42%). The other methods' errors in the energies were 11% in rev-vdW-DF2, 34% in vdW-DF2 and 55% in RPBE (4 cases). Against the RPA on its own structures, on Cu, Ru, Mo and TiN, r²SCAN+rVV10 bound molecules more strongly by 0.42 eV on average (44%, in 38 cases), and atoms and radicals by 0.45 eV (12%, in 17). rev-vdW-DF2 did so by 21% and 13%. In 70 random cases, two searches that were at least as thorough as this one differed by over 0.05 eV in five (by up to 1.2 eV, or about 50%), and in a sixth only one of them found a minimum with the molecule whole. So a lower structure is missed in a few per cent or more. In 25 cases, 1.3 to 2 times the area moved the energy by 0.02 eV on average (1%), and 0.19 at most. On ten metallic faces two more held layers moved CO's and O's energies by 0.06 eV on average (2%), and by 0.13 at most.", "adsorption_energy_eV": {"r²SCAN+rVV10": -2.93, "rev-vdW-DF2": -2.42, "vdW-DF2": -2.46}, "agreement": "The 3 functionals agree on the sign. They span 0.51 eV, or 17% of r²SCAN+rVV10's value.", "lower_product_from_another_start": {"about": "So in r²SCAN+rVV10 the whole adsorbate is at best metastable. The barrier to this wasn't calculated and may be high, and other products may lie lower.", "binding": "It is split into O2 (bonded to the surface's Cu) and O (bonded to the surface's Cu). Within the adsorbate 1 O–O bond opened.", "energy_from_the_same_zero_eV": {"r²SCAN+rVV10": -4.71, "rev-vdW-DF2": -4.0, "vdW-DF2": null}, "why_null": {"vdW-DF2": "It didn't keep this form in that functional. It is split into 3 × O (bonded to the surface's Cu). Within the adsorbate 2 O–O bonds opened. Within the slab 3 Cu–Cu bonds opened."}}, "log10_of_the_desorption_rate_per_s": {"about": "Only an estimate, which takes the binding energy for the barrier. Its prefactor of 1e16 per second is assumed, and could be off by two or three powers of ten. Each 0.1 eV of error in the energy is about another, and r²SCAN+rVV10 mostly binds too strongly, so the true rate is probably higher, and may lie outside the range. A reaction may come first.", "150 °C": {"r²SCAN+rVV10": -19, "range_over_the_functionals": [-19, -13]}, "300 °C": {"r²SCAN+rVV10": -10, "range_over_the_functionals": [-10, -5]}}, "in_r²SCAN+rVV10": {"geometry": {"about": "A bond here is a distance within 0.4 Å of the sum of two covalent radii, or 0.3 Å with H.", "binding": "2 of its O are each bonded to 2 Cu of the surface.", "bonds_to_the_surface": {"adsorbate O (which had bonds to 1 O) to surface Cu": {"ang": [1.94, 1.94, 2.04, 2.05], "bond_index_ICOBI": [0.22, 0.22, 0.19, 0.18]}}, "height_of_its_lowest_O_over_the_outermost_Cu_ang": 1.55, "its_most_changed_bonds_free_and_adsorbed_ang": {"O–O": [[1.257, 1.433], [1.257, 1.43]]}, "largest_move_in_the_slab_but_for_H_ang": {"Cu": 0.16}, "shortest_distance_to_its_periodic_images_ang": 7.77}, "parts_of_the_energy_eV": {"straining_the_slab": 0.22, "straining_the_adsorbate": 1.21, "joining_the_two_in_those_shapes": -4.36}, "rVV10's_term_within_the_whole_eV": -0.24, "bader_charges_e": {"net_on_the_adsorbate's_atoms": -1.16, "at_its_closest_bonds_before_and_after": {"adsorbate O (which had bonds to 1 O)": [-0.12, -0.57], "surface Cu": [-0.03, 0.22]}}, "dipole_of_the_free_adsorbate_debye": 0.65, "work_function_clean_and_covered_eV": [4.93, 5.38], "d_band_centre_of_the_clean_site_from_the_fermi_level_eV": {"Cu": -2.6}, "vibrations": {"about": "Harmonic and unscaled. The slab is fixed but for atoms bonded to the adsorbate (unless 6.5 or more times as heavy as their partner), so some modes are partly the slab's. The zero-point change is with all of it fixed. The adsorbed list has only modes with over 12% of their kinetic energy on the adsorbate. Modes against the surface are rough, and those under 100 cm⁻¹ aren't listed.", "free_per_cm": [1244, 1152, 749], "adsorbed_per_cm": [799, 558, 534, 400, 383, 295, 285, 208, 182, 164, 150, 107], "change_of_zero_point_energy_on_adsorption_eV": 0.01}, "structure": {"about": "In Å, from the slab's nearest atom, with z along the outward normal.", "cell_ang": [[10.07, 0.0, 0.0], [-5.035, 8.721, 0.0], [0.0, 0.0, 23.0]], "adsorbate": ["O 0.44 1.04 1.58", "O -0.72 1.22 2.40", "O -1.87 1.42 1.58"], "nearest_atoms_of_the_slab": ["Cu 0.00 0.00 0.00", "Cu -1.38 2.42 0.00", "Cu -2.54 0.11 0.15", "Cu 1.17 2.31 0.15", "Cu -3.91 2.34 0.00", "Cu 2.52 0.10 0.00", "Cu -2.61 4.52 0.00", "Cu 1.21 -2.10 0.00", "Cu -1.31 0.85 -1.98", "Cu 1.20 0.86 -2.00", "Cu -5.08 0.13 0.02", "Cu 3.69 2.30 0.02", "Cu -0.06 4.53 0.01", "Cu -1.33 -2.10 0.01"]}}, "as_the_other_functionals_relaxed_it": {"rev-vdW-DF2": {"lattice_longer_by_percent": 1.3, "bond_from_its_O_to_Cu_ang": 1.96}, "vdW-DF2": {"lattice_longer_by_percent": 5.4, "bond_from_its_O_to_Cu_ang": 1.99}}, "orbital_levels_from_the_vacuum_eV": {"about": "An empty level within 1.2 eV of the vacuum is left out.", "r²SCAN+rVV10": {"free_adsorbate": {"highest_filled": -8.2, "lowest_empty": -6.0}}}, "runs_below": "They are those on the slab with its adsorbate, and any that ran out of memory. The references' had like inputs, and are left out with their warnings. The first steps were stopped after six on purpose, which the DFT code can call a failure.", "run_times": ["relaxations with a learned potential, and not DFT (67 atoms): 19 s on one shared H100.", "search for poses with the learned potential PET-MAD-S 1.6.0 and D3 (67 atoms): 641 s on 16 vCPUs (AMD EPYC).", "r²SCAN+rVV10 first steps from several poses in the DFT code, 4 runs (67 atoms): 151 to 681 s each on 8 vCPUs (AMD EPYC).", "r²SCAN+rVV10 relaxation, 3 runs (67 atoms): 119 to 481 s each on 8 vCPUs (AMD EPYC, Intel Xeon).", "r²SCAN+rVV10 forces at displaced structures, for vibrations, in the DFT code (67 atoms): 2,330 s on 8 vCPUs (AMD EPYC).", "r²SCAN+rVV10 single point, 2 runs (67 atoms): 630 to 868 s each on 8 vCPUs (AMD EPYC).", "rev-vdW-DF2 relaxation, 2 runs (67 atoms): 91 to 103 s each on 8 vCPUs (AMD EPYC).", "rev-vdW-DF2 single point, 2 runs (67 atoms): 108 to 109 s each on 8 vCPUs (AMD EPYC, Intel Xeon).", "vdW-DF2 relaxation, 2 runs (67 atoms): 148 to 577 s each on 8 vCPUs (AMD EPYC).", "vdW-DF2 single point, 2 runs (67 atoms): 73 to 106 s each on 16 vCPUs (AMD EPYC)."]}